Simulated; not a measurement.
{"material": "Pm-3m FeNi₃(110) on P2₁/m TaSe₃(001)", "family": "joints between two conductors", "design": {"substrate": "TaSe3", "film": "FeNi3", "fit": 1}, "method": "One abrupt interface between two stoichiometric slabs in vacuum, at 0 K, with the film strained to the substrate. Indices are on the axes of each space group's standard setting. Each crystal was relaxed beforehand in r²SCAN+rVV10 in VASP. The learned potential PET-MAD ranked its faces and endings, and with D3 chose the arrangement, and but for magnetic metals and some other magnets set the film's thinning and inner displacements and each slab's far face, which DFT holds as they are. r²SCAN+rVV10 in our DFT code (PAW, 480 eV, dipole correction) relaxed up to 6 Å on each side of the interface, and the same atoms of each slab alone, for up to three pairs of endings. The values are those of the pair with the highest work of separation less the cost of its two cuts, which is the potential's less what the bare slabs gain in DFT.", "check_against_measurements": {"summary": "The works were compared with published values for 30 pairs. The 6 pairs of solid elements, whose values rest on estimated surface energies, were 0.27 J/m² off (root mean square), but the 24 of a metal on a carbide, nitride or boride, mostly measured as liquid drops and then raised by 28% (the median by which the solid metals' calculated surface energies exceed their liquids' measured surface tensions), were 1.3 J/m² too high on average, and their differences hardly beat predicting none (1.15 against 1.26 J/m²). The work functions of 41 faces, nearly all of elements, were 0.31 eV off, and 0.11 eV too low on average. Works between other compounds, and the distance, are unchecked. About a fifth of the library was added after this comparison: most of its magnets, ordered alloys and semimetals, every crystal of over 24 atoms, and those with Pr, Nd or a noble gas.", "properties": {"work of separation": {"bar": "missed, with an error in a change of 1.18 J/m², against a bar of 0.45 and 1.44 for predicting no change", "least_change_taken_as_resolved": "1.45 J/m²"}, "contact potential": {"bar": "missed, with an error in a change of 0.41 eV, against a bar of 0.30 and 0.82 for predicting no change", "least_change_taken_as_resolved": "0.45 eV"}}}, "warnings": ["Nothing tests how far the two crystals would react in time, or whether this interface could be grown. Other faces, endings or oxygen contents can give very different values."], "substrate": {"formula": "TaSe3", "space_group": "P2_1/m", "lattice_lengths_A": [9.876, 3.516, 10.539], "face": "(001)", "cells_in_the_ending": 1, "outer_planes_before_relaxing": "Se, Se₂ at 0.6 Å, Ta at 1.1 Å, Ta at 2.5 Å", "on_the_relaxed_bare_face": "each element's outermost atom lies at a depth of 0.0 Å for Se and 1.4 Å for Ta", "bare_work_function_eV": 5.6}, "film": {"formula": "FeNi3", "space_group": "Pm-3m", "lattice_lengths_A": [3.505, 3.505, 3.505], "face": "(110)", "cells_in_the_ending": 1, "outer_planes_before_relaxing": "Ni₂, FeNi at 1.2 Å, Ni₂ at 2.5 Å", "on_the_relaxed_bare_face": "each element's outermost atom lies at a depth of 0.0 Å for Ni and 1.1 Å for Fe", "note": "The lattice lengths are the unstrained crystal's, and the bare levels the strained film's.", "bare_work_function_eV": 4.44}, "fit": "2 cells of FeNi₃(110) on 1 of TaSe₃(001), with [001] along [010], in 34.7 Å² and 72 atoms; the film is strained by +0.3% and −0.4% in the plane and +0.0% along its normal", "values": {"work_of_separation_J_per_m2": 2.25, "shortest_distance_across_A": 2.3, "contact_potential_eV": -1.16}, "standard_errors": {}, "definitions": {"work_of_separation_J_per_m2": "The energy to part the interface into two relaxed slabs, with the film still strained.", "shortest_distance_across_A": "The shortest distance between an atom of the substrate and one of the film.", "contact_potential_eV": "The film's work function less the substrate's, on the bare faces that join."}, "search": ["the learned potential PET-MAD, with D3's dispersion, relaxed 32 placings of 2 pairs of endings, and has a work of separation of 2.47 J/m² for this one", "TaSe₃ ends, before relaxing and in one cell of its face, in Se, Se₂ at 0.6 Å, Ta at 1.1 Å, Ta at 2.5 Å", "FeNi₃ ends, before relaxing and in one cell of its face, in Ni₂, FeNi at 1.2 Å, Ni₂ at 2.5 Å", "the potential has no spin, and was given Cr in place of Fe", "in the search, ferromagnetic FeNi₃ kept its bulk's structure throughout"], "other_endings": ["in the same DFT with FeNi₃ ending in FeNi, Ni₂ at 1.2 Å, FeNi at 2.5 Å, which ranks 0.26 J/m² behind: contact potential −1.47 eV and work of separation 1.97 J/m², with a bare work function of 4.13 eV for FeNi₃ and Ni–Se nearest across (its joined cell's furthest atom, of Se, moved 0.25 Å)"], "bonding": "shortest distance across 2.30 Å (Ni–Se, the film's atom first); contacts within 1.17 times their covalent radii and 0.7 Å of both atoms' shortest: Ni–Se 20.2 per nm² at 2.30–2.75 Å, Ni–Ta 5.8 per nm² at 2.73–2.77 Å", "structure": {"cell_A": [[3.516, 0.0, 0.0], [0.0, 9.876, 0.0], [0.0, 0.0, 44.8]], "symbols": "Se Se Se Ta Ta Se Se Se Se Se Se Ta Ta Se Se Se Se Se Se Ta Ta Se Se Se Se Se Se Ta Ta Se Se Se Fe Ni Ni Ni Fe Ni Ni Ni Fe Ni Ni Ni Fe Ni Ni Ni Fe Ni Ni Ni Fe Ni Ni Ni Fe Ni Ni Ni Fe Ni Ni Ni Fe Ni Ni Ni Fe Ni Ni Ni", "substrate_atoms": 32, "positions_from_the_learned_potential_A": [[2.63, 9.42, 6.83], [2.63, 6.3, 7.52], [0.88, 3.51, 7.77], [0.88, 8.17, 8.23], [2.64, 4.4, 9.51], [2.64, 9.16, 9.91], [0.88, 2.49, 10.06], [0.88, 6.25, 10.22], [2.64, 4.48, 12.26], [2.64, 8.24, 12.36], [0.88, 1.61, 12.64], [0.88, 6.35, 12.96], [2.64, 2.58, 14.34], [2.64, 7.17, 14.7], [0.88, 4.47, 14.95], [0.88, 0.93, 15.43], [2.64, 2.91, 17.15], [2.64, 9.25, 17.63], [0.88, 6.55, 17.87], [0.88, 1.26, 18.23], [2.64, 7.37, 19.62], [2.64, 2.24, 19.94], [0.88, 5.48, 20.22], [0.88, 9.24, 20.32], [2.64, 7.49, 22.44], [2.64, 1.38, 22.34], [0.88, 4.55, 22.61], [0.88, 9.4, 23.04], [2.64, 5.37, 24.35], [2.63, 0.35, 24.83], [0.88, 7.22, 25.21], [0.88, 3.59, 25.38], [0.88, 5.45, 37.97], [0.88, 2.98, 37.97], [2.64, 4.22, 36.73], [2.64, 6.69, 36.73], [0.88, 7.92, 35.49], [0.88, 5.45, 35.49], [2.64, 6.69, 34.25], [2.64, 4.22, 34.25], [0.88, 5.45, 33.01], [0.88, 7.92, 33.01], [2.64, 4.22, 31.77], [2.64, 6.69, 31.77], [0.88, 7.92, 30.53], [0.88, 5.45, 30.53], [2.64, 6.69, 29.29], [2.64, 4.22, 29.29], [0.88, 5.45, 28.05], [0.88, 7.92, 28.05], [2.64, 4.22, 26.81], [2.64, 6.69, 26.81], [0.88, 0.51, 37.97], [0.88, 7.92, 37.97], [2.64, 9.16, 36.73], [2.64, 1.75, 36.73], [0.88, 2.98, 35.49], [0.88, 0.51, 35.49], [2.64, 1.75, 34.25], [2.64, 9.16, 34.25], [0.88, 0.51, 33.01], [0.88, 2.98, 33.01], [2.64, 9.16, 31.77], [2.64, 1.75, 31.77], [0.88, 2.98, 30.53], [0.88, 0.51, 30.53], [2.64, 1.75, 29.29], [2.64, 9.16, 29.29], [0.88, 0.51, 28.05], [0.88, 2.98, 28.05], [2.64, 9.16, 26.81], [2.64, 1.75, 26.81]], "relaxed_positions_A": [[2.63, 9.42, 6.83], [2.63, 6.3, 7.52], [0.88, 3.51, 7.77], [0.88, 8.17, 8.23], [2.64, 4.4, 9.51], [2.64, 9.16, 9.91], [0.88, 2.49, 10.06], [0.88, 6.25, 10.22], [2.64, 4.48, 12.26], [2.64, 8.24, 12.36], [0.88, 1.61, 12.64], [0.88, 6.35, 12.96], [2.64, 2.58, 14.34], [2.64, 7.17, 14.7], [0.88, 4.47, 14.95], [0.88, 0.93, 15.43], [2.64, 2.91, 17.15], [2.64, 9.25, 17.63], [0.88, 6.55, 17.87], [0.88, 1.26, 18.23], [2.64, 7.37, 19.62], [2.64, 2.24, 19.94], [0.88, 5.48, 20.22], [0.88, 9.24, 20.32], [2.64, 7.5, 22.42], [2.64, 1.38, 22.35], [0.88, 4.54, 22.62], [0.88, 9.39, 23.06], [2.64, 5.37, 24.35], [2.64, 0.3, 24.88], [0.88, 7.22, 25.16], [0.88, 3.58, 25.4], [0.88, 5.45, 37.95], [0.88, 2.99, 37.95], [2.64, 4.22, 36.72], [2.64, 6.69, 36.72], [0.88, 7.92, 35.48], [0.88, 5.45, 35.48], [2.64, 6.69, 34.24], [2.64, 4.22, 34.24], [0.88, 5.45, 33.0], [0.88, 7.92, 33.0], [2.64, 4.22, 31.76], [2.64, 6.69, 31.76], [0.88, 7.92, 30.52], [0.88, 5.45, 30.51], [2.64, 6.68, 29.27], [2.64, 4.23, 29.29], [0.88, 5.47, 28.0], [0.88, 7.92, 28.1], [2.64, 4.23, 26.83], [2.64, 6.76, 26.75], [0.88, 0.52, 37.95], [0.88, 7.92, 37.95], [2.64, 9.16, 36.72], [2.64, 1.75, 36.72], [0.88, 2.99, 35.48], [0.88, 0.52, 35.48], [2.64, 1.75, 34.24], [2.64, 9.16, 34.24], [0.88, 0.52, 33.0], [0.88, 2.99, 33.0], [2.64, 9.16, 31.78], [2.64, 1.75, 31.77], [0.88, 2.99, 30.51], [0.88, 0.52, 30.54], [2.64, 1.75, 29.29], [2.64, 9.16, 29.33], [0.88, 0.52, 28.05], [0.88, 2.99, 28.08], [2.64, 9.17, 26.95], [2.64, 1.72, 26.85]], "largest_force_eV_per_A": 0.041}, "run_times": ["structure search with the learned potential PET-MAD and D3 (72 atoms): 160 s on 16 vCPUs (AMD EPYC).", "r²SCAN+rVV10 relaxation of a slab in our DFT code, 5 runs (32 to 72 atoms): 93 to 861 s each on 16 vCPUs (AMD EPYC, Intel Xeon).", "r²SCAN+rVV10 single point of a slab in our DFT code, 2 runs (72 atoms): 332 to 436 s each on 60 vCPUs (Intel Xeon).", "r²SCAN+rVV10 single point of a slab in our DFT code, 3 runs (32 to 40 atoms): 47 to 127 s each on 16 vCPUs (AMD EPYC, Intel Xeon).", "r²SCAN+rVV10 single point of a slab in our DFT code, with no result as it stopped with an error, 4 runs: 353 to 567 s each on 16 vCPUs (AMD EPYC)."]}